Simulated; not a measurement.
{"formula": "Ge", "crystal": "Ge", "space_group": "Fd-3m", "property": "how much a point defect lowers the lattice thermal conductivity", "of": {"defect": "Rh on Ge's site", "site": "8a (0.125, 0.125, 0.125)", "charge": -1, "unpaired_electrons": 0, "guest's_distance_from_that_site_in_r²SCAN_Å": 0.2, "masses_amu": {"Rh": 102.9, "Ge": 72.6}, "1e20_per_cm3_as_percent_of_the_atoms": 0.23}, "series": ["Defects on Ge's site in Ge, at a charge of −1, as scatterers of heat", "Rh on Ge's site in Ge, at each charge, as a scatterer of heat", "Rh on Ge's site in different crystals, at a charge of −1, as a scatterer of heat"], "method": {"programs": "VASP 6.6.1 for the forces, phono3py 4.13 for three-phonon scattering and the Boltzmann equation, FourPhonon 1.3 for four-phonon scattering, and our own scripts for the sum over the three lowest branches, isotope scattering (by Tamura's formula), relaxations, force constants and T-matrix", "steps": ["The defect's spin and starting structure were taken from a separate search of ours in VASP, among several structures. By that search's energies in r²SCAN, set against HSE06's band edges, this is its stable charge for Fermi levels from 0.43 to 0.76 eV above the valence-band top, in a gap of 0.76 eV.", "It was relaxed in r²SCAN in supercells of 64 and 216 sites, and from r²SCAN's structure in HSE06 and in PBEsol in 64, each at that method's own lattice constants, in a uniform background charge. Since one k-point can distort a defect in the small supercell, r²SCAN relaxed it there with 4 symmetric ones, and the force that one alone then leaves was taken out of the other two methods' relaxations. Its distances and stretching constants are given for the large supercell in r²SCAN, and for the small one in the other two.", "In each of those, force constants were calculated for the guest and its first neighbours, and for any far-moved or spin-bearing atoms and their neighbours, by moves of ±0.02 Å, with symmetry used for equivalent atoms. In r²SCAN's small supercell that was done for the nearest 17 atoms, out to about the second neighbours, and every method takes the outer ones' part from there. HSE06 and PBEsol take the change from the small supercell to the large one from r²SCAN. Further out, to about 11 Å, the change in the force constants comes from the defect's strain and the pure crystal's third-order constants.", "Each phonon's rate of scattering is the T-matrix's, which holds to all orders for one defect in an endless crystal (after Mingo and others, 2010). It's averaged over the defect's orientations, multiplied by the concentration, and added to the phonon's other rates. A rate that is given for a frequency is a weighted mean over the phonons within about 12% of it, each scaled to it as the fourth power (or within about 20% and as the square, for the pure crystal's). So near a sharp resonance it can be far from the rate at that very frequency. Mass and bonds interfere, so their separate parts don't add up to the whole. A resonance here is a frequency at which one scattering channel's phase shift rises through an odd multiple of π/2, where that channel scatters as strongly as it can. It may be sharp or very broad, and is counted only if the shift goes on by at least 0.1π before it falls back. The shifts are found with the crystal's spectrum smoothed over about 0.2% of its highest frequency, so a resonance that needs a sharper feature of that spectrum, such as a flat band's edge, isn't counted. In 200 tests on coarser grids of frequencies and wavevectors, 96% gave the same result within 3%. In the others the lowest resonance moved by up to 60%, or was found on only one grid.", "The pure crystal was relaxed in each method, at 0 K and with no thermal expansion. HSE06's was relaxed in r²SCAN with the hybrid's change in the forces and stress added, as found in a supercell of 64 atoms.", "Its harmonic force constants come from moving each atom by ±0.02 Å, in r²SCAN in a supercell of 216 atoms. HSE06's and PBEsol's are those, plus the method's own difference from r²SCAN in 64 atoms. Each supercell has one k-point, away from Γ, and a cutoff of 420 eV. The host's Ge has its d shell in the PAW core.", "Its third- and fourth-order constants were fitted to the forces in small, randomly shaken supercells, in r²SCAN and in PBEsol. HSE06 has no fit of its own. It takes r²SCAN's, with the third order multiplied by 1.01, the ratio of the two methods' cubic forces in one shaken supercell.", "The conductivity is the lattice's alone, with three-phonon, four-phonon and natural isotope scattering, and is a mean over directions unless one is named. Relaxation times were summed over a mesh of 29,791 wavevectors, except in the three lowest branches, which our own script summed over 6,000 distinct ones that crowd towards Γ. There the three- and four-phonon rates are interpolated, with the three-phonon ones near Γ calculated on meshes two and four times as fine. For longer waves than were calculated, both are taken to fall as the square of the frequency. What the full solution of the Boltzmann equation adds to the relaxation times' result was taken from a mesh of 9,261 wavevectors, and the tunnelling between branches was added."], "known_error": "This method missed our pass mark against measurements at 300 K. For 11 impurities that give few free carriers, r²SCAN's added thermal resistivity is typically off by a factor of 1.6, either way, where the mark was 1.5. The worst three are off by 2.5 to 3, and the conductivity itself typically by 22%. Of 21 pairs of their samples that differ clearly, 15 are in the right order. A twelfth impurity gave no result. It's much worse for dopants that give free carriers. For five in Si, 3C-SiC and GaN, the measured added resistivity is typically four times r²SCAN's, and can be far more, probably because the carriers' own scattering is left out. So these values aren't those of a crystal with that many free carriers. The change in the force constants is cut off beyond the nearest atoms, in every method alike. Against r²SCAN's own forces for a frozen sound wave, on ten dopants, that put the bonds' part of the scattering off by about 10% in the middle of the acoustic band, and by a typical factor of 1.5 (2.7 at worst) at the lowest frequencies tested, either way. Against published calculations of 12 defects, r²SCAN's added resistivity is within 40% for nine. For three shallow dopants it's about two to four times smaller than theirs, which we haven't explained."}, "results": {"r²SCAN": {"mean_conductivity_at_300_K_without_free_carriers_W_per_m_K": {"pure": 57.9, "1e17 per cm³": 57.2, "1e18 per cm³": 53.3, "1e19 per cm³": 42.2, "1e20 per cm³": 21.6, "1e21 per cm³": 6.07}, "defects_per_cm3_that_lower_it_by": {"a tenth": 1.5e+18, "half": 4.6e+19}, "with_1e20_defects_per_cm3": {"fall_at_300_K_percent": 63, "added_thermal_resistivity_at_300_K_m_K_per_kW": 29, "conductivity_at_300_K_with_part_of_the_scattering_W_per_m_K": {"the change of mass alone": 54.3, "the change of the bonds alone": 22.4}, "other_conductivities_W_per_m_K": {"at 200 K": {"pure": 90.7, "with_defects": 27.0}, "at 400 K": {"pure": 42.4, "with_defects": 18.1}, "at 600 K": {"pure": 27.0, "with_defects": 13.8}, "with boundaries that limit free paths to 20 nm, at 300 K": {"pure": 8.64, "with_defects": 6.43}, "with boundaries that limit free paths to 100 nm, at 300 K": {"pure": 19.9, "with_defects": 11.5}, "with boundaries that limit free paths to 1000 nm, at 300 K": {"pure": 37.5, "with_defects": 16.0}}, "below_which_half_of_the_heat_is_carried_by_relaxation_times_at_300_K": {"frequency_THz": {"pure": 1.7}, "free_path_nm": {"pure": 270}}, "mean_scattering_rates_of_phonons_at_300_K_per_ns": {"0.5 THz": {"by_the_defects": 1.2, "by_their_mass_alone": 0.0019, "by_their_bonds_alone": 1.1, "in_the_pure_crystal": 0.72}, "1 THz": {"by_the_defects": 300, "by_their_mass_alone": 0.037, "by_their_bonds_alone": 270, "in_the_pure_crystal": 3.2}, "1.5 THz": {"by_the_defects": 53, "by_their_mass_alone": 0.3, "by_their_bonds_alone": 57, "in_the_pure_crystal": 8.7}, "2 THz": {"by_the_defects": 55, "by_their_mass_alone": 3.0, "by_their_bonds_alone": 49, "in_the_pure_crystal": 21}, "3 THz": {"by_the_defects": 65, "by_their_mass_alone": 4.2, "by_their_bonds_alone": 62, "in_the_pure_crystal": 58}, "4 THz": {"by_the_defects": 17, "by_their_mass_alone": 1.5, "by_their_bonds_alone": 14, "in_the_pure_crystal": 55}}}, "lowest_resonance": {"frequency_THz": 1.0}, "the_guest's_neighbours": [{"to": "1 Ge", "distance_Å": 2.34, "stretching_constant_eV_per_Å2": 10.0}, {"to": "2 Ge", "distance_Å": 2.35, "stretching_constant_eV_per_Å2": 8.9}, {"to": "1 Ge", "distance_Å": 2.37, "stretching_constant_eV_per_Å2": 9.3}], "Ge's_neighbours_in_the_pure_crystal": [{"to": "4 Ge", "distance_Å": 2.46, "stretching_constant_eV_per_Å2": 6.8}], "principal_stiffnesses_against_moving_that_atom_alone_eV_per_Å2": {"Rh": [13.2, 13.4, 19.1], "Ge in the pure crystal": [11.7, 11.7, 11.7]}}, "HSE06": {"no_result": "By the symmetry of its structure in HSE06, some of the guest's principal stiffnesses should be equal, but they came out 40% apart. So the force constants that HSE06 takes from r²SCAN don't fit that structure, and no values are given."}, "PBEsol": {"no_result": "By the symmetry of its structure in PBEsol, some of the guest's principal stiffnesses should be equal, but they came out 39% apart. So the force constants that PBEsol takes from r²SCAN don't fit that structure, and no values are given."}}, "agreement": "Fewer than two methods gave a result, so there's nothing to compare.", "structure": {"host": {"cell_in_Å": {"r²SCAN": {"a": 5.68}, "HSE06": {"a": 5.675}, "PBEsol": {"a": 5.701}}, "sites_in_r²SCAN": [["Ge", "8a", 0.125, 0.125, 0.125]], "origin_choice": 2, "starting_structure": "a measured one from the Crystallography Open Database"}, "the_guest's_place_in_r²SCAN_as_fractions_of_the_cell": [0.091, 0.13, 0.13], "nearby_atoms_in_r²SCAN_in_Å_from_the_guest_with_x_along_a_and_y_in_the_plane_of_a_and_b": [["Rh", 0.0, 0.0, 0.0], ["Ge", -1.01, -1.49, -1.49], ["Ge", 1.49, -1.34, 1.22], ["Ge", 1.49, 1.22, -1.35], ["Ge", -1.14, 1.47, 1.47], ["Ge", -2.57, -2.83, -0.06], ["Ge", -2.57, -0.06, -2.83], ["Ge", -2.63, 0.03, 2.82], ["Ge", -2.63, 2.82, 0.03], ["Ge", 0.19, 2.76, -2.82], ["Ge", 0.19, -2.82, 2.76], ["Ge", 2.97, 2.75, -0.03], ["Ge", 2.97, -0.03, 2.75], ["Ge", 0.17, 2.9, 2.9], ["Ge", 3.0, -0.03, -2.85], ["Ge", 3.0, -2.85, -0.03], ["Ge", 0.21, -2.96, -2.96]]}, "notes": {"on all the methods": ["These values are for this defect alone, spread at random, with no clusters or precipitates. The higher concentrations may be far more than the crystal can dissolve.", "A charged defect comes with free carriers or with other defects that balance its charge, and their own scattering is left out, as is any heat that carriers conduct. For a shallow dopant, the free carriers can scatter more than the dopant does.", "Spin–orbit coupling is left out.", "In r²SCAN, the added resistivity at 1e20 per cm³ changes by 2.2% without the finest mesh of wavevectors, by relaxation times, and by 5.8% if the second neighbours' own force constants come from the strain alone.", "The pure crystal's band gap closes, or nearly so, at Γ in PBEsol. The supercells' k-points avoid Γ, and have a gap.", "The pure crystal's own force constants and scattering rates were calculated once beforehand, in 178 core-hours, which the runs below leave out.", "VASP prints its BRMIX warning once in a charged cell's first, rough run, since that starts from neutral atoms' density. That one is harmless."]}, "run_times": ["r²SCAN relaxation in VASP, 4 runs (64 to 216 atoms): 443 to 1,964 s each on 32 vCPUs (AMD EPYC, Intel Xeon).", "r²SCAN relaxation in VASP (64 atoms): 69 s on 16 vCPUs (AMD EPYC).", "r²SCAN force constants in VASP, 3 runs (64 atoms): 511 to 2,269 s each on 16 vCPUs (AMD EPYC).", "the change in the force constants, and the supercell's stability, 7 runs: 1 to 3 s each on 4 vCPUs (AMD EPYC, Intel Xeon).", "r²SCAN force constants in VASP, 4 runs (216 atoms): 1,238 to 2,227 s each on 32 vCPUs (AMD EPYC, Intel Xeon).", "the T-matrix, and the Boltzmann equation in phono3py, 3 runs: 290 to 305 s each on 16 vCPUs (Intel Xeon).", "the scattering's phase shifts, for any resonances, 3 runs: 99 to 114 s each on 16 vCPUs (AMD EPYC).", "HSE06 relaxation in VASP, 2 runs (64 atoms): 339 to 721 s each on 16 vCPUs (AMD EPYC).", "HSE06 force constants in VASP, 2 runs (64 atoms): 1,432 to 1,790 s each on 16 vCPUs (AMD EPYC, Intel Xeon).", "PBEsol relaxation in VASP, 2 runs (64 atoms): 58 to 103 s each on 16 vCPUs (AMD EPYC).", "PBEsol force constants in VASP, 2 runs (64 atoms): 149 to 234 s each on 16 vCPUs (AMD EPYC)."]}